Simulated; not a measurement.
{"material": "amorphous SiO₂/largely crystalline HfO₂ with an oxide layer of 75% Gd and 25% Ra", "family": "dipole layers between amorphous silica and largely crystalline hafnia", "design": {"dopant": "Gd", "codopant": "Ra", "share": 25}, "added_cations_1e14_per_cm2": {"Gd": 5.44, "Ra": 1.81}, "method": "Learned potentials made this structure. NEP89 quenched the two films, and PET-MAD relaxed them, and then, with every mass set to 25 u, melted the middle of the stack at 5000 K, held it at 3200 K for 4.5 ps, cooled it to 1400 K in 9 ps and then to 100 K, and relaxed it. r²SCAN in VASP at 420 eV (PAW, Γ point, dipole correction) then relaxed it for up to 12 steps, towards 0.12 eV/Å. Atoms tagged 0 stayed where the potentials put them, and those tagged 2 moved as one body. A threshold shift is the vacuum step of a blank, which is the same stack with a layer of HfO₂, less this stack's. The learned potential is poor for open 4f shells, so it melted Y in place of Gd, and only the DFT relaxation tells the two apart. There Gd is trivalent, with its 4f electrons held in the core, so their levels are left out of the gap. Our DFT code has no PAW file of Eu, Gd or Yb with 4f in the core, so VASP calculated these cells. The undoped ones are our DFT code's.", "check_against_measurements": "This method missed its check: for six elements, differences between mean shifts were 0.32 V off, where 0.25 was allowed and predicting no change gives 0.44. That supports a large change's direction, and not its size. The other quantities are unchecked. Measured with Gd alone, in other stacks: about −0.35 V from a cap of unknown dose, though +0.11 V without the gate's silicon overlayer (Caraveo-Frescas et al., Applied Physics Letters, 2012). No measured shift was compared for Ra.", "limits": "There is no silicon channel, gate metal or fixed charge, and the layer was put at the interface by hand. The potentials have no explicit long-range electrostatics. PET-MAD's energies favour large dipoles more than r²SCAN's do, so it probably exaggerates differences between layers. The slab's free faces can set its gap. The melt's height is fixed by an assumed volume for each oxide, which the added thickness mostly repeats.", "note": "This is one small glass. Its step scatters from glass to glass by 0.6 to 1.2 V, depending on the layer, so only the mean of many is a prediction. A state's shares are of its weight inside VASP's PAW spheres, and another division would give other shares.", "zero_of_the_shifts": "The blank only adds HfO₂ to HfO₂, which should shift nothing, yet its vacuum step lies 0.26 ± 0.05 V from that of the stack with no layer, for an unknown cause. So the zero of these shifts is unsure by about that much, and those from the blank were mostly more negative than the measured ones.", "threshold_shift_of_all_cells_V": {"mean": -0.665, "standard_error": 0.073, "cells": 128, "mean_from_the_stack_with_no_layer": -0.4}, "r2SCAN": {"vacuum_step_hafnia_less_silica_eV": -1.546, "slab_gap_eV": 3.948, "highest_filled_state_shares": {"Si": 0.0, "O": 0.93, "Hf": 0.01, "Gd": 0.06, "Ra": 0.0}, "lowest_empty_state_shares": {"Si": 0.0, "O": 0.15, "Hf": 0.82, "Gd": 0.03, "Ra": 0.0}, "threshold_shift_V": -0.07, "largest_force_left_eV_per_angstrom": 0.09, "dopants": {"Gd": {"effective_coordination_number": 5.31, "oxygen_bond_angstrom": 2.302, "share_of_its_oxygens_on_Si": 0.19, "share_of_its_oxygens_on_Hf": 0.89}, "Ra": {"effective_coordination_number": 4.81, "oxygen_bond_angstrom": 2.748, "share_of_its_oxygens_on_Si": 0.0, "share_of_its_oxygens_on_Hf": 1.0}}, "Si_O_Si_bridges": 44, "oxygens_on_one_Si": 8, "O_O_bonds": 0}, "structure_from_the_learned_potentials": {"cell_angstrom": [10.5, 10.5, 29.0], "elements": "Si O Si O O O O O O Si O O O O Si Si O Si O Si O O O O Si O Si Si O O Si O O Si Si Si O O O Si O Si O O O Si Si Si Si O O O O O O O O O O O Si Si O O Si O O Si O O O O Hf O O O O O O O O O O O Hf Hf Hf O Hf O O O O O Hf Hf O O Hf O Hf O O O Hf O O O O Hf Hf O O Hf O O O O Hf Hf O O Hf Hf O O Hf O O Hf O O O Hf Hf O O O Hf O Hf O Hf O O Gd O Gd Gd O Ra O O Gd Ra O O O Gd O Gd O O", "tags": "1110101011001010111000011000011000001001101011011110011011100010000111001111212221121112122211122121222212112221222121112112111221111221122122221111111111111111111", "positions_angstrom": [[5.088, 8.514, 11.746], [1.114, 9.776, 11.679], [2.296, 8.814, 11.262], [9.895, 1.526, 6.051], [5.916, 6.25, 17.707], [2.95, 8.216, 5.329], [5.036, 7.044, 12.398], [3.954, 6.67, 8.754], [3.553, 1.773, 12.177], [0.454, 1.529, 14.504], [7.539, 0.433, 5.283], [5.524, 9.154, 5.254], [1.678, 7.3, 11.48], [8.316, 4.594, 7.695], [7.724, 9.448, 11.339], [4.426, 3.384, 8.577], [4.444, 3.146, 10.178], [7.252, 4.526, 8.912], [10.42, 1.0, 10.196], [0.412, 2.685, 6.594], [1.203, 8.597, 7.24], [1.874, 0.763, 8.219], [1.94, 2.366, 6.178], [7.438, 6.015, 9.592], [8.171, 6.305, 11.013], [10.326, 4.081, 6.029], [7.068, 9.426, 5.724], [8.041, 10.284, 8.324], [0.317, 2.795, 8.223], [5.241, 8.475, 10.11], [10.428, 0.351, 11.683], [9.375, 7.399, 7.275], [2.1, 6.208, 6.823], [9.219, 7.242, 5.657], [4.06, 9.236, 5.984], [2.875, 1.327, 7.029], [0.372, 0.225, 15.427], [3.12, 4.274, 8.249], [8.546, 5.795, 5.332], [7.962, 3.635, 11.765], [6.298, 9.577, 12.188], [1.636, 7.568, 6.051], [7.963, 7.858, 11.368], [5.764, 4.244, 8.224], [7.623, 3.496, 10.124], [3.175, 2.971, 11.201], [8.265, 1.59, 6.16], [4.088, 8.268, 8.99], [0.594, 6.798, 10.354], [1.887, 2.61, 10.295], [7.61, 10.077, 9.853], [0.289, 7.352, 5.124], [3.415, 0.221, 5.985], [9.826, 6.078, 11.04], [2.746, 8.877, 9.696], [9.588, 9.929, 7.988], [7.035, 2.63, 12.617], [3.623, 9.136, 12.134], [8.977, 10.196, 12.034], [7.849, 1.303, 7.738], [10.303, 8.498, 8.038], [2.657, 5.803, 8.298], [1.401, 5.876, 9.322], [7.112, 9.356, 7.356], [8.732, 4.411, 6.151], [4.313, 8.902, 7.535], [8.168, 8.371, 5.123], [1.008, 1.758, 9.246], [0.323, 1.302, 12.912], [10.48, 8.089, 9.584], [4.19, 2.051, 7.674], [7.878, 3.098, 5.658], [3.916, 5.707, 13.403], [6.199, 1.307, 18.569], [7.701, 5.606, 20.25], [9.2, 2.211, 17.484], [0.78, 4.109, 23.876], [4.473, 5.382, 20.194], [4.282, 4.11, 23.876], [0.781, 9.359, 23.877], [9.533, 1.7, 21.867], [4.69, 6.55, 15.329], [7.5, 8.228, 19.404], [7.781, 9.358, 23.876], [9.517, 4.678, 19.75], [2.579, 0.932, 19.559], [6.012, 6.629, 19.689], [4.283, 9.358, 23.876], [6.064, 9.925, 19.287], [6.032, 9.675, 22.057], [6.03, 1.702, 21.867], [9.533, 9.675, 22.056], [4.164, 3.977, 17.149], [8.145, 3.079, 19.843], [2.407, 7.738, 19.806], [2.531, 8.208, 23.447], [4.278, 6.918, 23.814], [0.843, 5.548, 20.26], [9.532, 2.958, 23.449], [1.464, 4.097, 16.916], [4.282, 5.543, 22.346], [7.784, 4.109, 23.877], [7.784, 6.916, 23.817], [4.283, 1.668, 23.824], [9.31, 9.022, 19.901], [2.531, 4.427, 22.058], [9.708, 10.124, 18.308], [9.85, 2.684, 14.829], [9.532, 4.422, 22.054], [6.032, 2.958, 23.45], [9.532, 8.207, 23.448], [2.473, 9.45, 18.691], [0.782, 6.916, 23.821], [4.283, 0.296, 22.351], [2.526, 6.954, 21.863], [0.686, 0.497, 20.259], [0.782, 1.668, 23.822], [0.037, 7.987, 16.83], [9.486, 3.92, 16.436], [9.502, 1.622, 19.384], [2.534, 1.706, 21.868], [2.133, 5.841, 14.182], [2.924, 2.556, 16.324], [2.532, 2.96, 23.451], [3.562, 2.678, 19.457], [4.687, 8.18, 19.476], [1.095, 9.657, 16.997], [6.033, 4.426, 22.058], [6.033, 6.951, 21.865], [5.541, 4.897, 16.125], [9.473, 5.357, 17.905], [0.351, 3.119, 19.485], [7.573, 5.247, 12.082], [7.783, 0.293, 22.349], [0.781, 5.545, 22.347], [7.462, 4.24, 16.148], [1.826, 2.445, 14.622], [7.782, 1.666, 23.819], [0.783, 0.295, 22.35], [10.081, 5.419, 15.123], [7.784, 5.542, 22.347], [9.535, 6.951, 21.865], [6.032, 8.208, 23.447], [2.533, 9.679, 22.059], [0.531, 8.139, 19.929], [5.136, 2.134, 13.437], [7.947, 0.16, 20.244], [2.355, 4.425, 19.028], [1.39, 6.367, 16.171], [2.627, 6.602, 18.202], [7.132, 1.113, 16.22], [9.53, 3.57, 12.095], [2.914, 4.337, 12.098], [0.528, 4.292, 13.393], [8.25, 7.302, 16.452], [2.138, 1.174, 17.535], [4.932, 4.201, 14.239], [5.985, 9.394, 17.35], [5.81, 2.897, 19.927], [4.365, 0.231, 20.254], [4.287, 8.002, 17.088], [2.468, 8.547, 16.089], [4.584, 1.706, 15.514]]}, "structure_after_r2SCAN": {"cell_angstrom": [10.5, 10.5, 29.0], "elements": "Si O Si O O O O O O Si O O O O Si Si O Si O Si O O O O Si O Si Si O O Si O O Si Si Si O O O Si O Si O O O Si Si Si Si O O O O O O O O O O O Si Si O O Si O O Si O O O O Hf O O O O O O O O O O O Hf Hf Hf O Hf O O O O O Hf Hf O O Hf O Hf O O O Hf O O O O Hf Hf O O Hf O O O O Hf Hf O O Hf Hf O O Hf O O Hf O O O Hf Hf O O O Hf O Hf O Hf O O Gd O Gd Gd O Ra O O Gd Ra O O O Gd O Gd O O", "tags": "1110101011001010111000011000011000001001101011011110011011100010000111001111212221121112122211122121222212112221222121112112111221111221122122221111111111111111111", "positions_angstrom": [[5.108, 8.444, 11.731], [1.071, 9.632, 11.652], [2.309, 8.734, 11.267], [9.895, 1.526, 6.051], [6.286, 5.951, 17.461], [2.95, 8.216, 5.329], [5.108, 6.966, 12.353], [3.954, 6.67, 8.754], [3.598, 1.553, 12.029], [0.833, 1.261, 14.429], [7.539, 0.433, 5.283], [5.524, 9.154, 5.254], [1.701, 7.216, 11.45], [8.316, 4.594, 7.695], [7.762, 9.419, 11.35], [4.426, 3.384, 8.577], [4.492, 3.086, 10.153], [7.247, 4.532, 8.905], [10.437, 0.946, 10.175], [0.412, 2.685, 6.594], [1.203, 8.597, 7.24], [1.874, 0.763, 8.219], [1.94, 2.366, 6.178], [7.41, 6.012, 9.618], [8.184, 6.265, 11.025], [10.326, 4.081, 6.029], [7.068, 9.426, 5.724], [8.041, 10.284, 8.324], [0.317, 2.795, 8.223], [5.266, 8.466, 10.098], [10.479, 0.303, 11.659], [9.375, 7.399, 7.275], [2.1, 6.208, 6.823], [9.219, 7.242, 5.657], [4.06, 9.236, 5.984], [2.875, 1.327, 7.029], [0.624, -0.125, 15.2], [3.12, 4.274, 8.249], [8.546, 5.795, 5.332], [8.026, 3.561, 11.717], [6.315, 9.533, 12.183], [1.636, 7.568, 6.051], [8.009, 7.824, 11.432], [5.764, 4.244, 8.224], [7.648, 3.488, 10.086], [3.231, 2.826, 11.159], [8.265, 1.59, 6.16], [4.102, 8.266, 8.987], [0.59, 6.763, 10.334], [1.902, 2.58, 10.274], [7.647, 10.036, 9.862], [0.289, 7.352, 5.124], [3.415, 0.221, 5.985], [9.824, 6.034, 11.001], [2.76, 8.857, 9.704], [9.588, 9.929, 7.988], [7.117, 2.52, 12.534], [3.638, 9.042, 12.146], [8.999, 10.204, 12.07], [7.849, 1.303, 7.738], [10.303, 8.498, 8.038], [2.657, 5.803, 8.298], [1.386, 5.847, 9.294], [7.112, 9.356, 7.356], [8.732, 4.411, 6.151], [4.313, 8.902, 7.535], [8.168, 8.371, 5.123], [1.003, 1.744, 9.237], [0.576, 1.252, 12.812], [10.482, 8.068, 9.578], [4.19, 2.051, 7.674], [7.878, 3.098, 5.658], [4.057, 5.532, 13.367], [6.615, 0.926, 18.392], [8.058, 5.209, 20.011], [9.46, 1.966, 17.315], [1.166, 3.715, 23.623], [4.906, 4.98, 19.958], [4.667, 3.715, 23.623], [1.167, 8.964, 23.624], [9.919, 1.306, 21.614], [4.896, 6.264, 15.172], [7.898, 7.853, 19.169], [8.167, 8.963, 23.623], [9.891, 4.297, 19.522], [2.926, 0.524, 19.328], [6.433, 6.297, 19.43], [4.668, 8.964, 23.623], [6.455, 9.58, 19.09], [6.418, 9.281, 21.804], [6.416, 1.308, 21.614], [9.918, 9.28, 21.803], [4.683, 3.608, 17.126], [8.518, 2.709, 19.684], [2.826, 7.477, 19.644], [2.917, 7.813, 23.194], [4.664, 6.524, 23.561], [1.161, 5.188, 20.05], [9.918, 2.564, 23.196], [2.056, 3.819, 16.809], [4.668, 5.149, 22.093], [8.17, 3.714, 23.624], [8.17, 6.522, 23.564], [4.669, 1.274, 23.571], [9.718, 8.684, 19.596], [2.917, 4.033, 21.805], [10.068, 9.891, 18.078], [10.247, 2.429, 14.762], [9.918, 4.028, 21.801], [6.418, 2.563, 23.197], [9.918, 7.813, 23.195], [2.88, 9.098, 18.437], [1.168, 6.522, 23.568], [4.669, -0.098, 22.098], [2.912, 6.559, 21.61], [1.048, 0.112, 20.034], [1.168, 1.273, 23.569], [0.248, 7.706, 16.833], [9.58, 3.643, 16.23], [9.866, 1.285, 19.159], [2.919, 1.311, 21.616], [2.292, 5.668, 14.082], [3.322, 2.221, 16.334], [2.918, 2.565, 23.198], [3.889, 2.224, 19.096], [5.075, 7.818, 19.316], [1.366, 9.349, 16.792], [6.419, 4.031, 21.806], [6.418, 6.557, 21.612], [5.79, 4.592, 15.936], [9.833, 5.001, 17.688], [0.711, 2.753, 19.282], [7.638, 5.175, 12.096], [8.169, -0.101, 22.096], [1.167, 5.15, 22.094], [7.653, 3.886, 15.868], [2.254, 2.032, 14.62], [8.168, 1.272, 23.566], [1.169, -0.099, 22.097], [10.294, 5.114, 14.98], [8.17, 5.148, 22.094], [9.921, 6.556, 21.612], [6.418, 7.814, 23.194], [2.919, 9.285, 21.806], [0.956, 7.86, 19.811], [5.233, 1.829, 13.324], [8.353, -0.238, 20.021], [2.802, 4.121, 18.924], [1.585, 6.039, 16.138], [2.998, 6.316, 18.08], [7.511, 0.718, 15.987], [9.597, 3.455, 11.997], [2.998, 4.163, 12.077], [0.74, 4.022, 13.246], [8.453, 7.061, 16.122], [2.369, 0.78, 17.343], [4.973, 3.919, 14.14], [6.355, 9.044, 17.164], [6.205, 2.61, 19.64], [4.724, -0.159, 20.022], [4.559, 7.725, 16.91], [2.672, 8.202, 15.888], [4.925, 1.367, 15.439]]}, "run_times": ["melt and quench of 2 cells with the learned potential PET-MAD, 64 runs (163 atoms): 2,218 to 5,334 s each on 4 vCPUs (AMD EPYC, Intel Xeon).", "r²SCAN relaxation in VASP, 128 runs (163 atoms): 1,166 to 4,806 s each on 16 vCPUs (AMD EPYC, Intel Xeon).", "HSE06 single point in VASP, 4 runs (163 atoms): 1,309 to 2,585 s each on 16 vCPUs (AMD EPYC, Intel Xeon)."]}